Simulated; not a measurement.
{"formula": "Cs2TcCl6", "space_group": "Fm-3m", "property": "lattice thermal conductivity", "of": {"temperature_K": 300}, "method": {"name": "the phonons' Boltzmann equation with three-phonon, four-phonon and isotope scattering but none by spins, and wave-like tunnelling between branches, on forces from r²SCAN+rVV10", "program": "The DFT code, phono3py 4.13 and FourPhonon 1.3, with our own scripts for the force constants", "known_error": "In our test of r²SCAN near 300 K on 7 crystals with such strongly damped phonons, it was typically a factor of 1.4 from the measured value, and mostly too low. None of those was a metal or a magnet, or held hydrogen."}, "notes": ["The crystal is taken as perfectly ordered, and any mixing of its elements on one kind of site, as in a solid solution, would usually lower the conductivity, and greatly if their masses differ widely.", "The conductivity is a mean over directions, for the perfect lattice as it is at 0 K, whether or not that survives to this temperature.", "The force constants were fitted to the forces in 28 randomly displaced supercells, with Born charges found by perturbation theory with PBEsol+U, on the crystal as relaxed in that, with a U of 3.5 eV on Tc.", "The strongest bonds set the cubic forces' share, which says little of a loosely held atom.", "The carriers' medians are weighted by the heat that each mode carries, and that of the free path needn't be the product of the other two. These medians follow whichever modes still carry the heat, so more scattering can raise them.", "Branches are counted from the lowest at each wavevector.", "The phonons' mesh has 1,331 wavevectors, and a listed mode's share of the heat is that of all its equivalent wavevectors together. The modes nearest Γ also stand for the longer waves that the mesh misses, so their shares, and those of the lowest frequencies, depend on the mesh.", "Tunnelling between branches is in the conductivity, and is left out of the shares of the heat and of the medians.", "The heat capacity and the diffusivity too are the vibrations' alone.", "Tc is taken as one isotope, and the defects that radioactive decay leaves in a real crystal, which lower its conductivity, are left out.", "Wavevectors q are in the reciprocal axes of the conventional cell.", "The remaining notes are on the crystal's structure and ground state.", "Without a U, the gap in r²SCAN+rVV10 of a compound with moments on an open d shell can be several times too narrow.", "r²SCAN+rVV10 can choose the wrong magnetic order, or give one to a crystal that really has none."], "caution": "Some of these results are doubtful; see the notes after them.", "values": {"conductivity_W_per_m_K": 0.93, "isotopically_pure_conductivity_W_per_m_K": 0.94, "conductivity_in_100_nm_grains_W_per_m_K": 0.75, "frequency_below_which_heat_is_carried_in_100_nm_grains_cm-1": {"50%": 34, "90%": 70}, "percent_of_heat_by_the_lowest_three_branches_in_100_nm_grains": 82, "lattice_thermal_diffusivity_mm2_per_s": 0.7, "isochoric_heat_capacity_MJ_per_m3_K": 1.34, "heat_carriers": {"median_free_path_nm": 15, "median_speed_km_per_s": 1.5, "median_lifetime_ps": 7.6, "percent_of_heat_capacity_that_carries_half_the_heat": 1.5}, "frequency_below_which_heat_is_carried_cm-1": {"50%": 29, "90%": 63}, "percent_of_heat_by_frequency_cm-1": {"0 to 10": 5, "10 to 20": 25, "20 to 30": 22, "30 to 40": 19, "40 to 50": 12, "50 to 60": 6, "60 to 70": 4, "70 to 80": 2, "80 to 90": 1, "over 90": 4}, "percent_of_heat_by_branch": {"1": 27, "2": 25, "3": 33, "4": 1, "5": 2, "6": 4, "7 to 27": 8}, "modes_that_carry_the_most_heat": [{"branch": 3, "at": "q = (1/11, 1/11, 1/11)", "equivalent_wavevectors": 8, "frequency_cm-1": 15, "speed_km_per_s": 2.8, "lifetime_ps": 37, "percent_of_heat": 6.0}, {"branch": 3, "at": "q = (2/11, 0, 0)", "equivalent_wavevectors": 6, "frequency_cm-1": 15, "speed_km_per_s": 2.5, "lifetime_ps": 56, "percent_of_heat": 5.2}, {"branch": 3, "at": "q = (3/11, 1/11, 1/11)", "equivalent_wavevectors": 24, "frequency_cm-1": 26, "speed_km_per_s": 2.6, "lifetime_ps": 11, "percent_of_heat": 3.4}, {"branch": 1, "at": "q = (2/11, 2/11, 0)", "equivalent_wavevectors": 12, "frequency_cm-1": 11, "speed_km_per_s": 1.3, "lifetime_ps": 69, "percent_of_heat": 2.8}, {"branch": 1, "at": "q = (1/11, 1/11, 1/11)", "equivalent_wavevectors": 8, "frequency_cm-1": 8, "speed_km_per_s": 1.4, "lifetime_ps": 61, "percent_of_heat": 2.5}, {"branch": 2, "at": "q = (1/11, 1/11, 1/11)", "equivalent_wavevectors": 8, "frequency_cm-1": 8, "speed_km_per_s": 1.4, "lifetime_ps": 61, "percent_of_heat": 2.5}, {"branch": 1, "at": "q = (3/11, 1/11, 1/11)", "equivalent_wavevectors": 24, "frequency_cm-1": 15, "speed_km_per_s": 1.6, "lifetime_ps": 20, "percent_of_heat": 2.4}, {"branch": 3, "at": "q = (2/11, 2/11, 0)", "equivalent_wavevectors": 12, "frequency_cm-1": 23, "speed_km_per_s": 2.6, "lifetime_ps": 13, "percent_of_heat": 2.1}], "heat_capacity_weighted_anharmonic_linewidth_percent_of_frequency": 4.6, "cubic_forces_at_classical_thermal_displacements_percent_of_harmonic": 22, "four_phonon_percent_of_heat_carrying_phonons_scattering": 15, "tunnelling_percent_of_conductivity": 10}, "structure": {"cell": {"a": 10.16}, "sites": [["Cs", "8c", 0.25, 0.25, 0.25], ["Tc", "4a", 0, 0, 0], ["Cl", "24e", 0.2331, 0, 0]], "relaxed_in": "r²SCAN+rVV10", "starting_structure": "a calculated one from the Materials Project"}, "ground_state": {"method": "r²SCAN+rVV10", "program": "dft", "energy_above_hull_meV_per_atom": 0, "magnetic_order": "antiferromagnetic"}, "notes_on_the_results": {"notes": ["The forces are those of the antiferromagnetic state that was calculated, at 0 K. Its spins then have less symmetry than the crystal, so the fit averages the force constants over their domains, and misses the harmonic forces by 0.7%. Heat that the spins carry is left out, and so is their scattering of phonons. That scattering would lower the lattice's part, above all where the spins are disordered. In our test at 300 K, MnF₂, MnO and MnTe, and NiO and Fe₂O₃ with a U, came out at 0.7 to 1.4 times their measured conductivities, but Cr₂O₃ at 3.4 times.", "The conductivity would be 20% higher without four-phonon scattering, and 3% lower in the relaxation-time approximation.", "Our own correction for the longest sound waves, which phono3py's mesh samples poorly, gives 9% of the conductivity.", "The grains' walls are taken to scatter every phonon. The conductivity in grains includes 0.09 W/(m K) of tunnelling, which was calculated again with the walls' scattering added to the modes' widths.", "Tunnelling isn't calculated again for the mean values without four-phonon scattering and with one isotope of each element, but is held at 0.09 W/(m K).", "By the fitted force constants, the lowest optical mode at Γ is 57 cm⁻¹, with 98% of its kinetic energy on Cs; and the lowest mode of the waves that double the cell, at L, is 31 cm⁻¹, moving the atoms mostly across the wavevector, with 46% of its kinetic energy on Cs, 35% on Cl and 19% on Tc. Under 40 cm⁻¹ the fit can be off by tens of cm⁻¹, and can hide a weak instability. A mode can be low because its atoms are heavy, so these shares needn't show which atom is held most loosely.", "At 300 K its phonons are strongly damped. Heat then also shifts their frequencies, which is left out, and can change the value by a third or more.", "A separate calculation of its harmonic spectrum, by frozen waves, found no imaginary mode at its own wavevectors."]}, "run_times": {"this_property": ["Drawing of randomly displaced supercells: 1 s on 4 vCPUs (AMD EPYC).", "r²SCAN+rVV10 single point, 32 runs (spin-polarised): from 11 s (72 atoms, 2 k-points) to 89 s (90 atoms, 6 k-points) on 16 vCPUs, summing to 16 min.", "PBEsol+U single point, 2 runs (18 atoms, spin-polarised): 19 s (36 k-points) and 22 s (72 k-points) on 4 vCPUs.", "PBEsol+U relaxation (18 atoms, 36 k-points, spin-polarised, 5 steps): 13 s on 16 vCPUs (AMD EPYC).", "PBEsol+U single point with band energies, 2 runs (18 atoms, 72 k-points, spin-polarised): 16 s (bands at 16 k-points) and 18 s (bands at 29 k-points) on 16 vCPUs (Intel Xeon).", "PBEsol+U DFPT permittivity and Born charges with their ground state (18 atoms, 36 k-points, further k-points of its own for the field's response, spin-polarised): 55 s on 16 vCPUs (Intel Xeon).", "phono3py and FourPhonon, phonon Boltzmann transport with three-phonon scattering and randomly sampled four-phonon processes, after a fit of force constants to given forces (9 atoms, 1,331 three-phonon q-points): 85 s on 16 vCPUs (AMD EPYC).", "Together these used 5.1 vCPU-hours."]}}